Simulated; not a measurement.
{"formula": "Y2Mo4Al3C3", "space_group": "C2/c", "property": "orbital make-up of the electronic states", "method": {"name": "r²SCAN, with Löwdin's projections of the states", "program": "our DFT code", "known_error": "In our tests on 61 crystals, our DFT code and VASP agreed within 0.05 eV on a centre and 1 point on a share nine times in ten, but another choice of orbitals often changes a share by 10 to 60% of itself, and typically moves a centre by 0.1 eV, or by 0.3 for an early metal's d and 0.7 for a metal's p."}, "notes": ["Our DFT code projects the states on free atoms' orbitals, made orthogonal by Löwdin's method, and our own script averages over energy, so counts and shares are approximate.", "A shell's centre is the mean energy of the middle 80% of its filled states, over all its element's atoms, and its marks are the means around their 10% and 90% points. Its count includes its share of the bonds, so a formally empty shell has one too.", "Energies are from the Fermi level, and states are counted down to −17 eV. A shell may have gaps between its marks, so its centre is a mean and needn't be a level. Weight in a distant band can pull a mark far out, and the centre too.", "Densities of states are of both spins, and are converged to about 5%, except beside narrow peaks and in dips. Those at the Fermi level are averaged over about 0.1 eV, so beside a steep edge they take in its tail.", "The rest of the states lies in shells that aren't named, such as most elements' outer s, or in no orbital, as between the atoms. Most metals' empty p shells aren't projected on, so their neighbours' counts and shares take in part of that weight.", "The d shell of Y is wide enough to take in part of the neighbours' states, so its weight in the filled states and at the Fermi level can be too high."], "structure": {"cell": {"a": 9.537, "b": 5.516, "c": 14.119, "beta": 103.64}, "sites": [["Y", "8f", 0.0388, 0.0807, 0.8817], ["Mo", "8f", 0.1098, 0.4031, 0.0762], ["Mo", "8f", 0.2298, 0.4238, 0.4237], ["Al", "4e", 0, 0.419, 0.25], ["Al", "8f", 0.2483, 0.1603, 0.2518], ["C", "4c", 0.25, 0.25, 0], ["C", "8f", 0.0875, 0.2619, 0.5]], "relaxed_in": "r²SCAN", "starting_structure": "a calculated one from the Open Quantum Materials Database"}, "values": {"filled_shells": {"Y 4d": {"electrons_per_atom": 2.2, "centre_eV": -2.66, "lower_mark_eV": null, "upper_mark_eV": -0.3}, "Mo 4d": {"electrons_per_atom": 5.1, "centre_eV": -3.08, "lower_mark_eV": -7.0, "upper_mark_eV": -0.5}, "Al 3p": {"electrons_per_atom": 2.3, "centre_eV": -2.96, "lower_mark_eV": -6.7, "upper_mark_eV": -0.9}, "C 2p": {"electrons_per_atom": 3.1, "centre_eV": -4.49, "lower_mark_eV": -5.7, "upper_mark_eV": -2.5}}, "states_at_the_fermi_level_per_eV_per_atom": 0.57, "mean_states_per_eV_per_atom_in_ranges_from_the_fermi_level": {"−1.5 to 0 eV": 0.5, "−0.3 to 0 eV": 0.64, "0 to 0.3 eV": 0.5, "0 to 1.5 eV": 0.44}, "shares_at_the_fermi_level_percent": {"Mo 4d": 63, "Y 4d": 15, "Al 3p": 10, "C 2p": 5, "the rest": 6}, "states_at_the_fermi_level_per_eV_per_atom_of_its_element": {"Y 4d": 0.52, "Mo 4d": 1.08, "Al 3p": 0.22, "C 2p": 0.11}}, "ground_state": {"method": "r²SCAN", "program": "our DFT code", "energy_above_hull_meV_per_atom": 0, "magnetic_order": "none"}, "notes_on_the_results": {"notes": ["Part of Y 4d lies far down, among the s bands, which pull its lower mark down to −8.0 eV, so that isn't given as a value.", "Within 1.5 eV of the Fermi level the density of states, per eV and atom and averaged over about 0.1 eV, is highest (0.66) at −0.20 eV. Within 1.5 eV of the Fermi level it is lowest (0.32) at −0.80 eV."]}, "run_times": {"this_property": ["Our DFT code, r²SCAN single point with density of states (24 atoms, 8×8×8 k-mesh, 14×14×14 k-mesh for the density of states): 3.4 min on 16 vCPUs (AMD EPYC)."]}}